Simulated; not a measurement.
{"formula": "W2NiP3", "space_group": "C2/m", "property": "vacancy", "of": {"defect": "Ni vacancy", "site": ["Ni", "2a", 0, 0, 0], "charge": 0}, "method": {"name": "r²SCAN supercell, relaxed in a fixed cell", "program": "dft", "known_error": "In 25 pure metals the vacancy's energy was 0.3 eV from the measured one on average and up to 1.1 eV off; no alloy or metallic compound was checked, and of magnetic compounds only two oxides, whose O vacancies were 0.3 and 0.9 eV too high."}, "notes": ["It is in a supercell of 72 atoms that repeats every 9.8 Å.", "In the compound the chemical potential of Ni is at most its element's, and wherever it is lower, the vacancy costs less by as much.", "An element's sites are numbered in the order in which the structure lists them.", "The values leave out spin–orbit coupling."], "caution": "Some of these results are doubtful; see the notes after them.", "structure": {"cell": {"a": 12.579, "b": 3.268, "c": 8.471, "beta": 105.17}, "sites": [["W", "4i", 0.1747, 0, 0.8753], ["W", "4i", 0.3226, 0, 0.6314], ["Ni", "2a", 0, 0, 0], ["Ni", "2d", 0, 0.5, 0.5], ["P", "4i", 0.0193, 0, 0.3102], ["P", "4i", 0.3185, 0, 0.3448], ["P", "4i", 0.3746, 0, 0.9368]], "relaxed_in": "r²SCAN", "starting_structure": "a calculated one from the Materials Project"}, "values": {"formation_energy_with_its_atom_put_in_its_element_eV": 0.33, "the_same_with_no_atom_moved_eV": 0.63, "element_as": "ferromagnetic fcc Ni (space group Fm-3m)", "change_of_net_moment_muB": 0.0}, "ground_state": {"method": "r²SCAN", "program": "dft", "energy_above_hull_meV_per_atom": 45, "magnetic_order": "none"}, "notes_on_the_results": {"notes": ["Another defect let the crystal relax to a form that is 9 meV per atom lower, so the crystal may be unstable, though in a metal so small a gain may come from the sampling of k-points.", "Of the sites that DFT relaxed, the cheapest is Ni1.", "Relaxing moves the nearest atoms: 6 P by 0.03 Å inwards on average; 2 W by 0.03 Å inwards.", "A learned potential (PET-OMat) gave DFT its first guesses. It finds the crystal itself ready to distort, which may be its own error, so it didn't look for other minima, and one may be lower. Also relaxed: Ni2, 0.21 eV higher (its largest move is Ni's 0.45 Å). That comparison is only on the relaxation's coarser k-points."]}, "run_times": {"this_property": ["The learned potential PET-OMat, relaxations of a supercell with a vacancy (71 atoms, 2 defect positions): 74 s on 16 vCPUs (AMD EPYC).", "r²SCAN relaxation in a fixed cell, 4 runs (18 k-points): from 32 s (72 atoms, 5 steps) to 52 s (71 atoms, 9 steps) on 16 vCPUs (AMD EPYC), summing to 2.8 min.", "r²SCAN single point, 10 runs: from 23 s (71 atoms, 18 k-points) to 1.9 min (71 atoms, 144 k-points) on 16 vCPUs (AMD EPYC), summing to 8.1 min.", "r²SCAN single point (12 atoms, 108 k-points): 11 s on 4 vCPUs (AMD EPYC).", "Together these used 3.2 vCPU-hours.", "Its runs, timed or not, include those on the perfect crystal, but not any shared ones behind its element's energy."]}}